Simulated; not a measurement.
{"step": "TiF* + H* → Ti* + HF*", "face": "C54-TiSi₂(111)", "about": "Part of a network of reactions for the thermal atomic layer deposition of TiSi2 on itself. The slab was cut from the crystal at rev-vdW-DF2's lattice (a = 4.805, b = 8.267, c = 8.541 Å), and is 6.9 Å thick, with its lowest 42% of atoms held and Si outermost. In rev-vdW-DF2 it had the lowest surface energy of 26 endings of 9 low-index faces that aren't polar, each in its smallest cell, at chemical potentials midway between those of the film's equilibria with its two neighbouring solids. In rev-vdW-DF2's tests of this slab with Cl, CO and an adatom, a finer k-mesh than the energies' moved an energy of adsorption by up to 0.01 eV (1.1%), a wider cell (where the site was the same) by 0.006 eV (0.5%), and more held layers by 0.04 eV (3.5%), where the percentages are of those energies' mean size. The film is taken to be this form of the crystal, though it may grow in another, or be amorphous.", "method": "Plane-wave PAW DFT in our DFT code. rev-vdW-DF2 made the structures and vibrations, from starts that learned potentials proposed, and r²SCAN+rVV10, optB88-vdW and RPBE are single points on those structures. optB88-vdW is close kin to rev-vdW-DF2, so their agreement shows little, and RPBE has no dispersion, so it binds large fragments too weakly. A star marks what is adsorbed. Each fragment is alone in its cell on a clean face, where a film that grows is crowded and rough. Energies are electronic, with no zero-point energy unless they say so. The slab is Ti24Si48, with its lowest 30 atoms held, in a cell of 1.36 nm² by 22.5 Å, with a dipole correction. Its k-mesh is 2×2 shifted for structures and 3×3 for energies, which are extrapolated from a Gaussian smearing of 0.2 eV. Each energy had a search for lower electronic states. rev-vdW-DF2's also tested for a magnet, and the other methods have spin only where it found one. Wavenumbers are with the slab held still, so by the reduced mass the stretch of a bond to one of its atoms is too low, by up to about half where that atom is much the lighter. Reactants and products are each at their lowest found, and apart, from runs that aren't among those timed here. Atoms count as bonded within 1.22 times the sum of their covalent radii plus 0.1 Å, and hollows of different stacking aren't told apart.", "search": "The learned potential PET-MAD began 18 scans and 40 guesses with the bonds half made, and refined the lowest, which it also tried at 24 other places. Another learned potential climbed from 32 copies of the lowest tops. DFT tried 2 of the lowest paths, and a lower one may exist. Moves between sites and conformers are taken to be faster than the step. One calculator jumped between all these structures, which is the likely cause of any warning on its trajectory's energy.", "known_errors": ["Against 15 barriers of small molecules on Ru, Rh, Ir and NiAl, derived from measurements (three are those of functionals that match molecular beams, one of them RPBE), the mean absolute error was 0.41 eV (46% of the mean size) in rev-vdW-DF2, 0.50 (55%) in r²SCAN+rVV10, 0.35 (39%) in optB88-vdW and 0.16 (18%) in RPBE. On average rev-vdW-DF2 put the 7 from the gas 0.56 eV (77%) too low, the 5 splittings on the surface 0.29 eV (31%) too low and the 3 recombinations 0.28 eV (22%) too high. In rev-vdW-DF2, 29 differences between them of over 0.2 eV (0.87 on average) were 58% off, and 86% had the right sign. So rev-vdW-DF2 missed our pass mark (0.2 eV and 25%, with differences under 50% off and 85% right in sign). RPBE met it. Trends between faces are barely tested. No measured case had a halogen, a precursor or a large ligand, or was on Mo or a silicide.", "In all 26 whole reactions that were checked against tabulated enthalpies (of metal halides, carbonyls and RuO₄), all four methods put the way from the gaseous precursor to the film too far uphill, by a mean 1.6 to 1.9 eV a molecule (47% to 57% of the mean size). Their spread doesn't show this error, and how it's shared among the steps is unknown.", "A random 162 steps were searched again on PET-MAD alone, about three times as hard and from another seed. In rev-vdW-DF2 its top was over 0.1 eV lower (about 14% of a typical barrier) in 24, and that much higher in 11. Only 10 of the lower ones were converged saddles that lead to the products, and those were at most 0.5 eV lower.", "As a test of the program alone, VASP made r²SCAN+rVV10 single points on the same structures for 1099 steps of smaller fragments without spin. Its barriers differed from our DFT code's by a mean 0.004 eV (0.6% of their mean size), and by at most 0.03."], "outcome": "The top is a saddle that was converged on DFT's forces, with a negative curvature along its mode. DFT relaxations from its two sides gave the structures before and after it. Those could stop at 0.05 eV/Å, so either may be a shelf and no true minimum. It's the highest point of a path of several stages, not all of which DFT followed. The saddle's mode hardly changes the reacting Ti–F or F–H distance, so it's mainly another motion, such as a turn, a slide or an approach to the slab.", "top_above_the_reactants_eV": {"rev-vdW-DF2": 2.21, "r²SCAN+rVV10": 2.22, "optB88-vdW": 2.27, "RPBE": 2.05, "range": "0.22 eV, 10% of their mean size (0.06 eV without RPBE)"}, "reaction_energy_eV": {"rev-vdW-DF2": 2.2, "r²SCAN+rVV10": 2.22, "optB88-vdW": 2.25, "RPBE": 2.07, "range": "0.18 eV, 8% of their mean size (0.05 eV without RPBE)", "signs": "agree"}, "rates": {"about": "By transition-state theory, at kT/h over the highest in free energy of the top and the two sides, with no tunnelling, diffusion or count of equivalent paths. Where two fragments meet, a constant is per site, and is to be multiplied by both coverages. The adsorbate's atoms vibrate harmonically on a rigid slab, with imaginary modes and those under 50 cm⁻¹ raised to that, which understates the entropy of what is loosely bound.", "°C": [200, 300, 400], "forward": {"rev-vdW-DF2_zero_point_change_to_the_top_eV": 0.03, "rev-vdW-DF2_prefactor_over_the_top_at_300_°C_per_s": "1.6e+14", "log10_rate_constant_per_s": {"rev-vdW-DF2": [-9.8, -5.5, -2.5], "r²SCAN+rVV10": [-10.0, -5.6, -2.5], "optB88-vdW": [-10.4, -6.0, -2.9], "RPBE": [-8.3, -4.2, -1.3], "range": [2.1, 1.8, 1.6], "range_without_RPBE": [0.6, 0.5, 0.4]}}, "backward": {"rev-vdW-DF2_zero_point_change_to_the_top_eV": -0.02, "rev-vdW-DF2_prefactor_over_the_top_at_300_°C_per_s": "8.9e+12", "log10_rate_constant_per_s": {"rev-vdW-DF2": [13.0, 13.0, 13.0], "r²SCAN+rVV10": [13.0, 13.1, 13.1], "optB88-vdW": [12.9, 13.0, 13.0], "RPBE": [13.0, 13.1, 13.1], "range": [0.1, 0.1, 0.1], "range_without_RPBE": [0.1, 0.1, 0.1]}}}, "in_rev-vdW-DF2": {"apart": {"TiF*": "Ti to 4 Si and 2 Ti", "H*": "H to 1 Si and 1 Ti", "Ti*": "Ti to 4 Si and 2 Ti", "HF*": "no bond to the slab"}, "along_the_path": {"before": {"eV_against_the_top_on_the_structures_mesh": -0.5, "parting_Ti1–F2_Å": 2.2, "forming_F2–H3_Å": 1.0, "bonded": "Ti to 4 Si and 2 Ti"}, "top": {"eV_against_the_top_on_the_structures_mesh": 0.0, "parting_Ti1–F2_Å": 4.71, "forming_F2–H3_Å": 0.94, "bonded": "Ti to 4 Si and 2 Ti"}, "after": {"eV_against_the_top_on_the_structures_mesh": -0.04, "parting_Ti1–F2_Å": 5.45, "forming_F2–H3_Å": 0.95, "bonded": "Ti to 4 Si and 2 Ti"}}, "at_the_top": {"bonds_to_the_slab_Å": {"Ti1–Ti(s)": [2.52, 3.26], "Ti1–Si(s)": [2.57, 2.57, 2.67, 2.7]}, "own_bonds_Å": {"F2–H3": 0.94}, "bader_charge_e": 0.91, "bader_charges_e": {"Ti1": 0.97, "F2": -0.73, "H3": 0.66}, "work_function_eV": {"clean": 4.68, "with_it": 4.76}, "d_band_centre_of_the_bonded_atoms_when_clean_eV": 1.08, "moment_of_the_cell_μB": 0.75, "largest_move_of_a_slab_atom_Å": 0.17, "wavenumbers_cm-1": "172i 29 47 78 175 194 214 243 3701", "structure_Å": "Ti1 0.00 0.00 0.57; F2 2.47 3.48 2.55; H3 2.66 3.20 1.68; Ti(s) -0.17 0.09 -1.94; Ti(s) 2.78 -0.63 -1.01; Si(s) -1.16 -2.13 -0.53; Si(s) 1.64 1.64 -0.53; Si(s) 1.20 -2.36 0.05; Si(s) -1.97 1.57 0.07"}}, "run_times": ["a search for a fragment's poses with the learned potential PET-MAD (74 atoms): 186 s on 16 vCPUs (AMD EPYC).", "a search for a step's saddles with the learned potential PET-MAD (75 atoms): 1,944 s on 16 vCPUs (AMD EPYC).", "rev-vdW-DF2 search for a saddle and its ends in our DFT code, with the learned potential PET-MAD choosing the steps (75 atoms): 1,103 s on 16 vCPUs (AMD EPYC).", "rev-vdW-DF2 relaxation of a slab in our DFT code (72 atoms): 25 s on 16 vCPUs (AMD EPYC).", "rev-vdW-DF2 single point on a slab in our DFT code, with a search for lower electronic states, 3 runs (72 to 75 atoms): 15 to 244 s each on 16 vCPUs (AMD EPYC).", "r²SCAN+rVV10 single point on a slab in our DFT code, with a search for lower electronic states, 2 runs (72 to 75 atoms): 68 to 273 s each on 16 vCPUs (AMD EPYC).", "optB88-vdW single point on a slab in our DFT code, with a search for lower electronic states, 2 runs (72 to 75 atoms): 23 to 127 s each on 16 vCPUs (AMD EPYC).", "RPBE single point on a slab in our DFT code, with a search for lower electronic states, 2 runs (72 to 75 atoms): 31 to 151 s each on 16 vCPUs (AMD EPYC).", "searches for saddles and their ends with a learned potential, and not DFT (75 atoms): 8 s on one shared H100.", "rev-vdW-DF2 force constants of an adsorbate by finite differences in our DFT code (75 atoms): 386 s on 16 vCPUs (AMD EPYC)."]}